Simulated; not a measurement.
{"formula": "BaLaPt2Zn2", "space_group": "P-3m1", "property": "Bader charges", "method": {"name": "r²SCAN, with Bader's analysis of the density", "program": "our DFT code", "known_error": "In our tests on over 100 crystals, our DFT code's and VASP's mean charges of an element differed by 0.01 e in the median, and by about 0.3 e at most, in perchlorates, where our DFT code's match a calculation with all the electrons."}, "notes": ["A Bader charge is not an oxidation state: in a salt it's usually smaller, and in an alloy it also counts how the atoms share the space.", "Our own script averages the atoms' charges, and gives any maximum of the density on a bond between two like atoms of a non-metal or metalloid to those atoms.", "Electrons between the atoms, as in an electride, count as an atom's unless the density has a maximum there.", "The values leave out spin–orbit coupling."], "structure": {"cell": {"a": 4.461, "c": 8.465}, "sites": [["Ba", "1a", 0, 0, 0], ["La", "1b", 0, 0, 0.5], ["Pt", "2d", "1/3", "2/3", 0.2879], ["Zn", "2d", "1/3", "2/3", 0.7275]], "relaxed_in": "r²SCAN", "starting_structure": "a calculated one from the Alexandria database"}, "values": {"mean_charges_e": {"Ba": 1.27, "La": 1.59, "Pt": -1.45, "Zn": 0.02}, "mean_basin_volumes_Å3": {"Ba": 27.9, "La": 20.9, "Pt": 30.3, "Zn": 18.2}}, "ground_state": {"method": "r²SCAN", "program": "our DFT code", "energy_above_hull_meV_per_atom": 2, "magnetic_order": "none"}, "run_times": {"this_property": ["Our DFT code, r²SCAN single point with Bader charges (6 atoms, 726 k-points): 17 s on 4 vCPUs (AMD EPYC)."]}}